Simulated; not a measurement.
{"formula": "LiYbO2", "space_group": "I4_1/amd", "property": "band gap and magnetic moments under pressure", "method": {"name": "r²SCAN, from cells of slightly less and more volume with the shape and atoms relaxed, at 0 K", "program": "dft", "known_error": "In our tests of r²SCAN on nine mostly stiff crystals without moments, the gap's dE/d ln V was on average 1.0 eV from the measured one and its dE/dP 7 meV per GPa, though a soft crystal's error per GPa can be many times that, and those tests say nothing of a magnet's slopes."}, "notes": ["The values leave out spin–orbit coupling.", "The remaining notes are on the crystal's structure and ground state.", "A real form can lie above another if it is made at high pressure or temperature. DFT can also misrank two forms, as r²SCAN puts rutile above anatase, and hcp Co above bcc.", "r²SCAN binds trivalent Yb too weakly, by about 0.6 eV for each Yb atom beyond its usual error, and divalent YbCl₂ by 0.4, in our tests against measurement. It also puts Yb's filled 4f levels too high, which narrows the gap of a compound of divalent Yb or closes it.", "The ground state's two gaps alone don't show whether spin–orbit coupling has inverted the bands.", "Beside the open 4f shell of trivalent Ce, Eu or Yb, the gap in r²SCAN usually opens at the 4f levels, and was 4 to 8 times too narrow in our tests on five oxides.", "With spin–orbit coupling a gap in r²SCAN is usually too narrow, unless the bands are inverted, so it needn't be nearer the real one than the gap without.", "r²SCAN can choose the wrong magnetic order, or give one to a crystal that really has none."], "caution": "Some of these results are doubtful; see the notes after them.", "structure": {"origin_choice": 2, "cell": {"a": 4.371, "c": 10.03}, "sites": [["Li", "4a", 0, 0.75, 0.125], ["Yb", "4b", 0, 0.25, 0.375], ["O", "8e", 0, 0.25, 0.1498]], "relaxed_in": "r²SCAN", "starting_structure": "a calculated one from the Materials Project"}, "values": {"gap_slope_with_pressure_meV_per_GPa": null, "gap_slope_with_log_volume_eV": null, "least_direct_gap_slope_with_log_volume_eV": null, "log_moment_slope_with_log_volume": null, "hydrostatic_bulk_modulus_GPa": null}, "ground_state": {"method": "r²SCAN", "program": "dft", "energy_above_hull_meV_per_atom": 14, "band_gap_eV": 0.41, "band_gap_with_spin_orbit_eV": 0.3, "magnetic_order": "ferromagnetic", "kind_of_order_is_decided_in_this_method": false}, "notes_on_the_results": {"notes": ["Under pressure the cell has a strain that costs next to nothing, so no slope is given.", "Its elastic constants didn't settle whether the structure is mechanically stable, and these results are for it with its symmetry kept.", "The remaining notes are on the crystal's structure and ground state.", "The crystal lies 14 meV per atom above another structure of this formula, one built by analogy with a form of LiDyO₂, in space group Pnma.", "The magnetic order is undecided, since no other order was obtained on this structure.", "A distortion to a lower symmetry strains the crystal by up to 0.3% and shifts atoms by up to 0.06 Å, which is averaged out in the structure that is given."]}, "run_times": {"this_property": ["r²SCAN relaxation in a fixed cell, 5 runs (32 atoms, 108 k-points, spin-polarised): from 7.5 min (4 steps) to 59 min (26 steps) on 16 vCPUs (AMD EPYC), summing to 2.5 h."]}}